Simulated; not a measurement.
{"series": "Responses to fields and strains: AlN with 4 X on cation sites, in a cell of 48 formula units, with the dopants filling whole columns along c, stress-free", "what_changes": "the element X", "about": "These values are gathered from the members' own records, and the series may have further members that aren't given here. A pair of members is compared in the methods that have both. The methods disagree on it if two put it in opposite orders, each by more than any stated margin, and it's otherwise too close to tell if one is within that margin. Signs are counted likewise. A percentage is null where the mean size is within the margin. Agreement between methods doesn't show that they're right.", "quantities": [{"quantity": "the wurtzite phase's static permittivity along c", "methods_and_checks": ["DFT, for one domain at 0 K, from structures that the learned potential PET-MAD proposed. Each functional has its own relaxations. Against measurements, the static permittivity of stress-free cells in r²SCAN+rVV10 had errors of −35 to +15% (9 values) in AlN and its alloys."], "members": [{"member": "B", "r²SCAN+rVV10": 9.43, "r²SCAN": 9.46, "PBEsol": 10.05, "LDA": 9.77, "HSE06": 9.38}, {"member": "Y", "r²SCAN+rVV10": 9.88, "r²SCAN": 9.92, "PBEsol": 10.6, "LDA": 10.32, "HSE06": 9.89}, {"member": "La", "r²SCAN+rVV10": 10.28, "r²SCAN": 10.33, "PBEsol": 11.02, "LDA": 10.75, "HSE06": 10.17}, {"member": "In", "r²SCAN+rVV10": 9.48, "r²SCAN": 9.51, "PBEsol": 10.12, "LDA": 9.83, "HSE06": 9.42}], "agreement": {"margin": 0.05, "all methods": {"on_each_member's_sign": {"agree": 4, "disagree": 0}, "on_each_pair's_order": {"agree": 5, "disagree": 0, "too_close_to_tell": 1}}, "r²SCAN against r²SCAN+rVV10": {"on_each_member's_sign": {"agree": 4, "disagree": 0}, "on_each_pair's_order": {"agree": 5, "disagree": 0, "too_close_to_tell": 1}, "mean_difference": 0.0375, "mean_absolute_difference_as_percent_of_the_mean_size": 0.4, "mean_absolute_difference_in_changes_between_members_as_percent_of_their_mean_size": 2.4}, "PBEsol against r²SCAN+rVV10": {"on_each_member's_sign": {"agree": 4, "disagree": 0}, "on_each_pair's_order": {"agree": 5, "disagree": 0, "too_close_to_tell": 1}, "mean_difference": 0.68, "mean_absolute_difference_as_percent_of_the_mean_size": 7.0, "mean_absolute_difference_in_changes_between_members_as_percent_of_their_mean_size": 14.9}, "LDA against r²SCAN+rVV10": {"on_each_member's_sign": {"agree": 4, "disagree": 0}, "on_each_pair's_order": {"agree": 5, "disagree": 0, "too_close_to_tell": 1}, "mean_difference": 0.4, "mean_absolute_difference_as_percent_of_the_mean_size": 4.1, "mean_absolute_difference_in_changes_between_members_as_percent_of_their_mean_size": 16.3}, "HSE06 against r²SCAN+rVV10": {"on_each_member's_sign": {"agree": 4, "disagree": 0}, "on_each_pair's_order": {"agree": 5, "disagree": 0, "too_close_to_tell": 1}, "mean_difference": -0.0525, "mean_absolute_difference_as_percent_of_the_mean_size": 0.6, "mean_absolute_difference_in_changes_between_members_as_percent_of_their_mean_size": 12.5}}}, {"quantity": "the wurtzite phase's e33, in C/m²", "methods_and_checks": ["DFT, for one domain at 0 K, from structures that the learned potential PET-MAD proposed. Each functional has its own relaxations. Against measurements, the constants e of stress-free cells in r²SCAN+rVV10 had errors of −13 to +24% (14 values) in AlN and its alloys."], "members": [{"member": "B", "r²SCAN+rVV10": 1.49, "r²SCAN": 1.44, "PBEsol": 1.6, "LDA": 1.66, "HSE06": 1.53}, {"member": "Y", "r²SCAN+rVV10": 1.53, "r²SCAN": 1.48, "PBEsol": 1.64, "LDA": 1.69, "HSE06": 1.57}, {"member": "La", "r²SCAN+rVV10": 1.03, "r²SCAN": 0.99, "PBEsol": 1.14, "LDA": 1.18, "HSE06": 1.06}, {"member": "In", "r²SCAN+rVV10": 1.44, "r²SCAN": 1.39, "PBEsol": 1.49, "LDA": 1.54, "HSE06": 1.44}], "agreement": {"margin": 0.015, "all methods": {"on_each_member's_sign": {"agree": 4, "disagree": 0}, "on_each_pair's_order": {"agree": 6, "disagree": 0}}, "r²SCAN against r²SCAN+rVV10": {"on_each_member's_sign": {"agree": 4, "disagree": 0}, "on_each_pair's_order": {"agree": 6, "disagree": 0}, "mean_difference": -0.0475, "mean_absolute_difference_as_percent_of_the_mean_size": 3.5, "mean_absolute_difference_in_changes_between_members_as_percent_of_their_mean_size": 1.9}, "PBEsol against r²SCAN+rVV10": {"on_each_member's_sign": {"agree": 4, "disagree": 0}, "on_each_pair's_order": {"agree": 6, "disagree": 0}, "mean_difference": 0.095, "mean_absolute_difference_as_percent_of_the_mean_size": 6.9, "mean_absolute_difference_in_changes_between_members_as_percent_of_their_mean_size": 11.6}, "LDA against r²SCAN+rVV10": {"on_each_member's_sign": {"agree": 4, "disagree": 0}, "on_each_pair's_order": {"agree": 6, "disagree": 0}, "mean_difference": 0.145, "mean_absolute_difference_as_percent_of_the_mean_size": 10.6, "mean_absolute_difference_in_changes_between_members_as_percent_of_their_mean_size": 14.2}, "HSE06 against r²SCAN+rVV10": {"on_each_member's_sign": {"agree": 4, "disagree": 0}, "on_each_pair's_order": {"agree": 6, "disagree": 0}, "mean_difference": 0.0275, "mean_absolute_difference_as_percent_of_the_mean_size": 2.0, "mean_absolute_difference_in_changes_between_members_as_percent_of_their_mean_size": 8.4}}}, {"quantity": "the wurtzite phase's d33 with its plane clamped, in pm/V", "methods_and_checks": ["DFT, for one domain at 0 K, from structures that the learned potential PET-MAD proposed. Each functional has its own relaxations. Against measurements, the constants d of stress-free cells in r²SCAN+rVV10 had errors of −22 to +28% (9 values) in AlN and its alloys."], "members": [{"member": "B", "r²SCAN+rVV10": 3.78, "r²SCAN": 3.67, "PBEsol": 4.41, "LDA": 4.38, "HSE06": 3.92}, {"member": "Y", "r²SCAN+rVV10": 4.29, "r²SCAN": 4.18, "PBEsol": 5.03, "LDA": 4.96, "HSE06": 4.46}, {"member": "La", "r²SCAN+rVV10": 2.64, "r²SCAN": 2.55, "PBEsol": 3.16, "LDA": 3.11, "HSE06": 2.74}, {"member": "In", "r²SCAN+rVV10": 3.82, "r²SCAN": 3.71, "PBEsol": 4.26, "LDA": 4.22, "HSE06": 3.86}], "agreement": {"margin": 0.05, "all methods": {"on_each_member's_sign": {"agree": 4, "disagree": 0}, "on_each_pair's_order": {"agree": 5, "disagree": 0, "too_close_to_tell": 1}}, "r²SCAN against r²SCAN+rVV10": {"on_each_member's_sign": {"agree": 4, "disagree": 0}, "on_each_pair's_order": {"agree": 5, "disagree": 0, "too_close_to_tell": 1}, "mean_difference": -0.105, "mean_absolute_difference_as_percent_of_the_mean_size": 2.9, "mean_absolute_difference_in_changes_between_members_as_percent_of_their_mean_size": 1.2}, "PBEsol against r²SCAN+rVV10": {"on_each_member's_sign": {"agree": 4, "disagree": 0}, "on_each_pair's_order": {"agree": 5, "disagree": 0, "too_close_to_tell": 1}, "mean_difference": 0.583, "mean_absolute_difference_as_percent_of_the_mean_size": 16.0, "mean_absolute_difference_in_changes_between_members_as_percent_of_their_mean_size": 20.2}, "LDA against r²SCAN+rVV10": {"on_each_member's_sign": {"agree": 4, "disagree": 0}, "on_each_pair's_order": {"agree": 5, "disagree": 0, "too_close_to_tell": 1}, "mean_difference": 0.535, "mean_absolute_difference_as_percent_of_the_mean_size": 14.7, "mean_absolute_difference_in_changes_between_members_as_percent_of_their_mean_size": 18.8}, "HSE06 against r²SCAN+rVV10": {"on_each_member's_sign": {"agree": 4, "disagree": 0}, "on_each_pair's_order": {"agree": 5, "disagree": 0, "too_close_to_tell": 1}, "mean_difference": 0.113, "mean_absolute_difference_as_percent_of_the_mean_size": 3.1, "mean_absolute_difference_in_changes_between_members_as_percent_of_their_mean_size": 8.6}}}, {"quantity": "the wurtzite phase's thickness coupling kt², in %", "methods_and_checks": ["DFT, for one domain at 0 K, from structures that the learned potential PET-MAD proposed. Each functional has its own relaxations. Against measurements, the coupling of stress-free cells in r²SCAN+rVV10 had errors of −4 to +94% (7 values) in AlN and its alloys."], "members": [{"member": "B", "r²SCAN+rVV10": 6.3, "r²SCAN": 5.9, "PBEsol": 7.3, "LDA": 7.8, "HSE06": 6.7}, {"member": "Y", "r²SCAN+rVV10": 7.0, "r²SCAN": 6.6, "PBEsol": 8.1, "LDA": 8.4, "HSE06": 7.4}, {"member": "La", "r²SCAN+rVV10": 2.9, "r²SCAN": 2.7, "PBEsol": 3.6, "LDA": 3.7, "HSE06": 3.1}, {"member": "In", "r²SCAN+rVV10": 6.1, "r²SCAN": 5.8, "PBEsol": 6.6, "LDA": 7.0, "HSE06": 6.3}], "agreement": {"margin": 0.15, "all methods": {"on_each_member's_sign": {"agree": 4, "disagree": 0}, "on_each_pair's_order": {"agree": 5, "disagree": 0, "too_close_to_tell": 1}}, "r²SCAN against r²SCAN+rVV10": {"on_each_member's_sign": {"agree": 4, "disagree": 0}, "on_each_pair's_order": {"agree": 5, "disagree": 0, "too_close_to_tell": 1}, "mean_difference": -0.325, "mean_absolute_difference_as_percent_of_the_mean_size": 5.8, "mean_absolute_difference_in_changes_between_members_as_percent_of_their_mean_size": 5.6}, "PBEsol against r²SCAN+rVV10": {"on_each_member's_sign": {"agree": 4, "disagree": 0}, "on_each_pair's_order": {"agree": 6, "disagree": 0}, "mean_difference": 0.825, "mean_absolute_difference_as_percent_of_the_mean_size": 14.8, "mean_absolute_difference_in_changes_between_members_as_percent_of_their_mean_size": 16.8}, "LDA against r²SCAN+rVV10": {"on_each_member's_sign": {"agree": 4, "disagree": 0}, "on_each_pair's_order": {"agree": 6, "disagree": 0}, "mean_difference": 1.15, "mean_absolute_difference_as_percent_of_the_mean_size": 20.6, "mean_absolute_difference_in_changes_between_members_as_percent_of_their_mean_size": 20.8}, "HSE06 against r²SCAN+rVV10": {"on_each_member's_sign": {"agree": 4, "disagree": 0}, "on_each_pair's_order": {"agree": 6, "disagree": 0}, "mean_difference": 0.3, "mean_absolute_difference_as_percent_of_the_mean_size": 5.4, "mean_absolute_difference_in_changes_between_members_as_percent_of_their_mean_size": 6.4}}}, {"quantity": "the wurtzite phase's C33, in GPa", "methods_and_checks": ["DFT, for one domain at 0 K, from structures that the learned potential PET-MAD proposed. Each functional has its own relaxations. Against measurements, the stiffness of stress-free cells in r²SCAN+rVV10 had errors of −16 to +14% (19 values) in AlN and its alloys."], "members": [{"member": "B", "r²SCAN+rVV10": 393.0, "r²SCAN": 392.0, "PBEsol": 363.0, "LDA": 380.0, "HSE06": 391.0}, {"member": "Y", "r²SCAN+rVV10": 356.0, "r²SCAN": 355.0, "PBEsol": 325.0, "LDA": 341.0, "HSE06": 351.0}, {"member": "La", "r²SCAN+rVV10": 392.0, "r²SCAN": 389.0, "PBEsol": 361.0, "LDA": 380.0, "HSE06": 388.0}, {"member": "In", "r²SCAN+rVV10": 376.0, "r²SCAN": 375.0, "PBEsol": 349.0, "LDA": 366.0, "HSE06": 374.0}], "agreement": {"margin": 1.5, "all methods": {"on_each_member's_sign": {"agree": 4, "disagree": 0}, "on_each_pair's_order": {"agree": 5, "disagree": 0, "too_close_to_tell": 1}}, "r²SCAN against r²SCAN+rVV10": {"on_each_member's_sign": {"agree": 4, "disagree": 0}, "on_each_pair's_order": {"agree": 5, "disagree": 0, "too_close_to_tell": 1}, "mean_difference": -1.5, "mean_absolute_difference_as_percent_of_the_mean_size": 0.4, "mean_absolute_difference_in_changes_between_members_as_percent_of_their_mean_size": 4.7}, "PBEsol against r²SCAN+rVV10": {"on_each_member's_sign": {"agree": 4, "disagree": 0}, "on_each_pair's_order": {"agree": 5, "disagree": 0, "too_close_to_tell": 1}, "mean_difference": -29.8, "mean_absolute_difference_as_percent_of_the_mean_size": 7.8, "mean_absolute_difference_in_changes_between_members_as_percent_of_their_mean_size": 10.2}, "LDA against r²SCAN+rVV10": {"on_each_member's_sign": {"agree": 4, "disagree": 0}, "on_each_pair's_order": {"agree": 5, "disagree": 0, "too_close_to_tell": 1}, "mean_difference": -12.5, "mean_absolute_difference_as_percent_of_the_mean_size": 3.3, "mean_absolute_difference_in_changes_between_members_as_percent_of_their_mean_size": 12.6}, "HSE06 against r²SCAN+rVV10": {"on_each_member's_sign": {"agree": 4, "disagree": 0}, "on_each_pair's_order": {"agree": 5, "disagree": 0, "too_close_to_tell": 1}, "mean_difference": -3.25, "mean_absolute_difference_as_percent_of_the_mean_size": 0.9, "mean_absolute_difference_in_changes_between_members_as_percent_of_their_mean_size": 8.7}}}]}